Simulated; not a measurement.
{"film": "amorphous SnO₂", "guest": "Be", "method": "Plane-wave PAW DFT in our DFT code, at Γ, in fixed periodic cells with one added atom of the guest. Many starts were proposed by a learned potential, and r²SCAN found every structure here, with a cutoff of 330 eV, coarse grids and a held total spin. Energies are single points at those structures, with a free spin and the program's search for lower electronic states, in r²SCAN, r²SCAN+rVV10 and PBEsol at 570 eV, and in HSE06 and DD-PBE0 at 510 eV. (The cutoffs are smooth, and the program's warnings quote their upper ends, 10% higher.) Another method may prefer another site, spin or path than r²SCAN's. DD-PBE0 is PBE0 with 1/ε∞ of exact exchange, here 0.23. A full shell with a wide gap was tested for a magnetic state only in r²SCAN. There is no spin–orbit coupling, and no thermal or zero-point term. A cell's highest filled and lowest empty Kohn–Sham levels are given where they lie at the guest, shifted for its images, which can put them outside the gap.", "cells": "The film is modelled by 6 periodic cells, with no surface, which were chosen from 8 for a low energy and a wide gap. First the learned potential PET-MAD-S 1.6 quenched them from the melt at a median rate of about 60 K/ps, with springs to keep hot anions from pairing. r²SCAN, in an earlier build of our DFT code, then aged each by keeping whichever of over 100 local disturbances lowered it, and r²SCAN+rVV10 relaxed it to zero stress. This record uses 2 of them.", "check_against_measurements": "We found no measured energy of solution or charge level to check these against. Ten ions' bonds in silica, two silicate glasses and As₂Se₃ were a mean of 3.7% from those in X-ray absorption, and mostly too long, which missed our mark of 3%. The measured ions have compensating charges nearby, which these lack, and six are in a glass of another composition.", "known_errors": "Cells scatter by a median 0.14 eV, and in 10 trials another seed's first search moved the stablest energy by a mean of 0.15 eV (each about 6% of a typical one), and at worst by 0.65 eV. In cells four times as large, 9 energies at charge +1 moved by a mean of 0.02 eV (about 1%), 16 at +2 by 0.10 eV (2%), and 10 at higher charges by 0.25 eV (5%), and at worst by 0.53 eV. About a tenth of charged sites have a potential that is centred away from the guest, and can be further off. VASP's r²SCAN, at the same structures, differed from 21 energies of solution by a mean of 0.04 eV (1.5%). A search twice as hard found a site over 0.1 eV lower for 16 of 81 charges, and ended that much higher for 3. Real films have rarer and deeper sites, and other defects, than a few small cells do, and their density may differ.", "film_alone": {"atoms_in_a_cell": {"O": 70, "Sn": 35}, "density_g_per_cm3": 6.86, "r²SCAN_permittivity_at_Γ_as_a_median_of_three_cells": {"static": 14.66, "optical": 4.26}, "gap_at_Γ_eV": {"r²SCAN": 1.22, "r²SCAN+rVV10": 1.19, "PBEsol": 0.62, "HSE06": 2.26, "DD-PBE0": 2.8}}, "definitions": "An energy of solution is that of moving one atom from its own crystal (hcp Be, relaxed in each semilocal method on a dense mesh), or from the vacuum, to the lowest site found in a cell. Any electrons go to or from the middle of that method's gap. A real contact sets another Fermi level, and each eV higher adds the charge × 1 eV, so a negative energy needn't mean that the metal dissolves. A charge is the whole cell's, and needn't be the guest's oxidation state. Its images are corrected by Kumagai and Oba's scheme. Charges from 0 to +2 were tried. A learned potential relaxed over 100 starts in a cell, in its voids and its bonds, and at each charge r²SCAN relaxed the lowest few and some others. In cell 1 r²SCAN also started from low sites found there for Zn and Cu. In cell 2 r²SCAN also started from low sites found there for Cu and Zn. The guest replaces no atom, so a slow reaction with the film could end lower. A charge has values only if r²SCAN leaves no loose electron, hole or spin in the film in at least half of the cells, though the film's own bonds may take up or give a pair of electrons. A level under 0 or over the gap lies in a band. Two of the film's atoms count as bonded up to 0.33 Å over their covalent radii's sum, unless both are Si, Ge, B or P and they share two or more N, O or C neighbours. A bond is listed as broken or made only if their distance also changes by over 0.5 Å, and a metal's contacts with metals, Si or Ge aren't listed.", "stablest_charge_at_mid-gap": {"r²SCAN": "+2", "r²SCAN+rVV10": "+2", "PBEsol": "+2", "HSE06": "+2", "DD-PBE0": "+2"}, "its_mean_energy_of_solution_eV": {"from_its_crystal": {"r²SCAN": -6.32, "r²SCAN+rVV10": -6.4, "PBEsol": -6.23}, "from_the_free_atom": {"r²SCAN": -10.12, "r²SCAN+rVV10": -10.28, "PBEsol": -10.21, "HSE06": -10.68, "DD-PBE0": -10.66}}, "methods_agree_on": {"the_sign_from_its_crystal": true, "the_sign_from_the_free_atom": true}, "by_charge": {"+2": {"mean_from_its_crystal_eV": {"r²SCAN": -6.32, "r²SCAN+rVV10": -6.4, "PBEsol": -6.23}, "mean_from_the_free_atom_eV": {"r²SCAN": -10.12, "r²SCAN+rVV10": -10.28, "PBEsol": -10.21, "HSE06": -10.68, "DD-PBE0": -10.66}, "r²SCAN_lowest_sites": {"cell 1": {"from_its_crystal_eV": -6.0, "charge_correction_in_that_eV": 0.55, "film's_bonds_changed": {"broken": {"Sn–O": 1}, "made": {"Sn–O": 1}}, "neighbours_Å": "O 1.55, O 1.63, O 1.65, O 1.72", "guest's_Bader_charge_e": 1.75, "cell's_moment_μB": 0, "atoms_within_3.6_Å_of_the_guest_xyz": "O -0.39 1.20 0.91; O -0.50 -1.52 0.30; O 1.58 -0.37 0.29; O -0.78 0.15 -1.53; Sn 1.35 -2.40 -0.10; Sn -1.78 -1.69 -1.42; O 1.12 -1.61 -2.07; Sn 0.83 0.33 -2.79; Sn 0.45 1.15 2.78; Sn -1.73 2.56 0.32; Sn -1.69 -1.82 2.08; Sn 3.11 0.92 0.17; O -3.10 0.95 -0.27; O -0.61 -0.52 3.23; O 2.70 0.96 -1.87; O -2.93 -1.90 0.37; O 0.60 2.33 -2.59; O 2.14 2.85 -0.01; O 2.49 1.52 2.09"}, "cell 2": {"from_its_crystal_eV": -6.64, "charge_correction_in_that_eV": 0.31, "film's_bonds_changed": {"broken": {"Sn–O": 20}, "made": {"Sn–O": 16}}, "neighbours_Å": "O 1.58, O 1.60, O 1.63, O 1.66", "guest's_Bader_charge_e": 1.76, "cell's_moment_μB": 0, "atoms_within_3.6_Å_of_the_guest_xyz": "O 1.13 1.03 -0.41; O -1.37 0.38 -0.72; O -0.23 -0.18 1.60; O 0.22 -1.51 -0.66; Sn -1.75 -1.67 -1.16; Sn -2.06 0.62 1.85; Sn 2.80 -0.13 -0.60; O 2.66 -0.60 1.33; Sn 1.17 -1.63 2.29; O -1.87 2.37 0.86; Sn -1.94 2.30 -1.08; Sn 1.47 2.94 0.31; O -2.32 -2.39 0.67; O -0.09 3.21 -1.12; O 2.34 0.16 -2.52; O 0.33 2.88 1.95; Sn 1.18 1.85 -2.75"}}}}, "charges_with_no_value": {"0": "In r²SCAN an electron lies in the film, away from the guest, in most or all of the cells.", "+1": "In r²SCAN an electron lies in the film, away from the guest, in most or all of the cells."}, "run_times": ["the guest's starting places, by geometry alone, 2 runs: 6 to 7 s each on 4 vCPUs (AMD EPYC 9755).", "relaxations with a learned potential, and not DFT, 12 runs (106 atoms): 3 to 11 s each on one shared H100.", "relaxations at each charge, in r²SCAN at the searches' cutoff, in our DFT code, 2 runs (106 atoms): 34 to 36 s each on one H100.", "relaxations at each charge, in r²SCAN at the searches' cutoff, in our DFT code, 3 runs (106 atoms): 2 to 149 s each on 4 vCPUs (AMD EPYC 9755).", "single points in r²SCAN, then r²SCAN+rVV10, then PBEsol, with the search for lower states, in our DFT code, 4 runs (105 to 106 atoms): 126 to 184 s each on 8 vCPUs (AMD EPYC, AMD EPYC 9755).", "single points in HSE06, then DD-PBE0, with the search for lower states, in our DFT code, 2 runs (105 atoms): 25 to 34 s each on one H200.", "relaxations of the film with the guest taken out, in r²SCAN at the searches' cutoff, in our DFT code, 2 runs (105 atoms): 89 to 115 s each on 4 vCPUs (AMD EPYC 9755).", "single points in HSE06, then DD-PBE0, with the search for lower states, in our DFT code, 2 runs (106 atoms): 28 to 32 s each on one H100.", "single points in r²SCAN, with the search for lower states, in our DFT code (105 atoms): 59 s on 8 vCPUs (AMD EPYC 9755).", "the free atom in r²SCAN, in our DFT code (1 atoms): 161 s on 8 vCPUs (AMD EPYC).", "the free atom in r²SCAN+rVV10, in our DFT code (1 atoms): 165 s on 8 vCPUs (AMD EPYC).", "the free atom in PBEsol, in our DFT code (1 atoms): 28 s on 8 vCPUs (AMD EPYC).", "the free atom in HSE06, in our DFT code (1 atoms): 61 s on 8 vCPUs (AMD EPYC).", "the free atom in DD-PBE0, in our DFT code (1 atoms): 38 s on 8 vCPUs (AMD EPYC 9755).", "the guest's own crystal, relaxed in r²SCAN, in our DFT code (2 atoms): 19 s on 8 vCPUs (AMD EPYC).", "the guest's own crystal, relaxed in r²SCAN+rVV10, in our DFT code (2 atoms): 23 s on 8 vCPUs (AMD EPYC).", "the guest's own crystal, relaxed in PBEsol, in our DFT code (2 atoms): 16 s on 8 vCPUs (AMD EPYC)."]}